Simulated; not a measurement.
{"formula": "YCuAsO", "space_group": "P4/nmm", "property": "orbital make-up of the electronic states", "method": {"name": "r²SCAN, with Löwdin's projections of the states", "program": "our DFT code", "known_error": "In our tests on 61 crystals, our DFT code and VASP agreed within 0.05 eV on a centre and 1 point on a share nine times in ten, but another choice of orbitals often changes a share by 10 to 60% of itself, and typically moves a centre by 0.1 eV, or by 0.3 for an early metal's d and 0.7 for a metal's p."}, "notes": ["Our DFT code projects the states on free atoms' orbitals, made orthogonal by Löwdin's method, and our own script averages over energy, so counts and shares are approximate.", "A shell's centre is the mean energy of the middle 80% of its filled states, over all its element's atoms, and its marks are the means around their 10% and 90% points. Its count includes its share of the bonds, so a formally empty shell has one too.", "What a shell has below the lowest energy that is counted, as in the 2s bands of N, O and F, is left out, so its count can be short.", "Energies are from the Fermi level, and states are counted down to −12 eV, or −17 for As 4s. A shell may have gaps between its marks, so its centre is a mean and needn't be a level. Weight in a distant band can pull a mark far out, and the centre too.", "Densities of states are of both spins, and are converged to about 5%, except beside narrow peaks and in dips. Those at the Fermi level are averaged over about 0.1 eV, so beside a steep edge they take in its tail.", "The rest of the states lies in shells that aren't named, such as most elements' outer s, or in no orbital, as between the atoms. Most metals' empty p shells aren't projected on, so their neighbours' counts and shares take in part of that weight.", "The d shell of Y is wide enough to take in part of the neighbours' states, so its weight in the filled states and at the Fermi level can be too high.", "The remaining notes are on the crystal's structure and ground state.", "r²SCAN binds monovalent Cu in oxides too weakly against divalent Cu and the metal, by about 0.1 eV for each Cu atom in our test against measurement. So it makes Cu₂O unstable against CuO and Cu, though the real one is stable."], "structure": {"origin_choice": 2, "cell": {"a": 3.885, "c": 8.622}, "sites": [["Y", "2c", 0.25, 0.25, 0.3719], ["Cu", "2a", 0.75, 0.25, 0], ["As", "2c", 0.25, 0.25, 0.8316], ["O", "2b", 0.75, 0.25, 0.5]], "relaxed_in": "r²SCAN", "starting_structure": "a calculated one from the Open Quantum Materials Database"}, "values": {"filled_shells": {"Y 4d": {"electrons_per_atom": 1.4, "centre_eV": -4.3, "lower_mark_eV": -7.0, "upper_mark_eV": -1.6}, "Cu 3d": {"electrons_per_atom": 9.7, "centre_eV": -3.1, "lower_mark_eV": -4.3, "upper_mark_eV": -1.7}, "As 4s": {"electrons_per_atom": 1.7, "centre_eV": -11.06, "lower_mark_eV": -12.0, "upper_mark_eV": -6.3}, "As 4p": {"electrons_per_atom": 4.1, "centre_eV": -2.93, "lower_mark_eV": -5.3, "upper_mark_eV": -0.4}, "O 2p": {"electrons_per_atom": 4.9, "centre_eV": -4.09, "lower_mark_eV": -5.3, "upper_mark_eV": -2.8}}, "states_at_the_fermi_level_per_eV_per_atom": 0.45, "mean_states_per_eV_per_atom_in_ranges_from_the_fermi_level": {"−1.5 to 0 eV": 0.43, "−0.3 to 0 eV": 0.44, "0 to 0.3 eV": 0.34, "0 to 1.5 eV": 0.17}, "shares_at_the_fermi_level_percent": {"As 4p": 60, "Cu 3d": 23, "Y 4d": 7, "O 2p": 3, "As 4s": 1, "the rest": 6}, "states_at_the_fermi_level_per_eV_per_atom_of_its_element": {"Y 4d": 0.12, "Cu 3d": 0.41, "As 4s": 0.026, "As 4p": 1.07, "O 2p": 0.061}}, "ground_state": {"method": "r²SCAN", "program": "our DFT code", "energy_above_hull_meV_per_atom": 23, "magnetic_order": "none"}, "notes_on_the_results": {"notes": ["Within 1.5 eV of the Fermi level the density of states, per eV and atom and averaged over about 0.1 eV, is highest (0.57) at −0.50 eV. It stays above half of that from −1.63 to +0.23 eV, which reaches beyond those 1.5 eV. Within 1.5 eV of the Fermi level it is lowest (0.000) at the upper end of that range."]}, "run_times": {"this_property": ["Our DFT code, r²SCAN single point with density of states (8 atoms, 324 k-points, 2,312-point k-mesh for the density of states): 13 s on 16 vCPUs (AMD EPYC)."]}}